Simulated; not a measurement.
{"formula": "FrPaCl6", "space_group": "R-3m", "property": "band gap", "method": {"name": "HSE06, without phonons or spin–orbit coupling, but for the values that name the coupling", "program": "dft", "known_error": "In our three tests on gaps that end in an empty f level, HSE06 without spin–orbit coupling lay 0 to 1.1 eV above the measured optical gap."}, "notes": ["The change that spin–orbit coupling makes to the gap is from HSE06 made self-consistent with it.", "Coordinates of k are in the reciprocal axes of the conventional cell.", "The remaining notes are on the crystal's structure and ground state.", "Nearly all the compounds of Fr from which the hull is built are copies of like elements' compounds, so a missing competing phase is likelier than usual.", "Few compounds of Pa have been made, so a missing competing phase is likelier than usual."], "structure": {"cell": {"a": 7.066, "c": 19.348}, "sites": [["Fr", "3a", 0, 0, 0], ["Pa", "3b", 0, 0, 0.5], ["Cl", "18h", 0.1693, 0.8307, 0.4235]], "relaxed_in": "r²SCAN+rVV10", "starting_structure": "a guess, made by putting other elements into another crystal's structure, with its cell estimated from like compounds, by learned potentials and a fit to DFT's volumes"}, "values": {"band_gap_eV": 4.18, "gap_type": "direct", "valence_top_at": "zone-boundary point k = (0, 0, 1.5)", "conduction_bottom_at": "zone-boundary point k = (0, 0, 1.5)", "least_direct_gap_eV": 4.18, "band_gap_with_spin_orbit_eV": 3.99, "least_direct_gap_with_spin_orbit_eV": 3.99}, "ground_state": {"method": "r²SCAN+rVV10", "program": "dft", "energy_above_hull_meV_per_atom": 0, "band_gap_eV": 2.85, "band_gap_with_spin_orbit_eV": 2.7, "magnetic_order": "none"}, "run_times": {"this_property": ["HSE06 single point with band energies, 2 runs (8 atoms): 27 s (16 k-points, bands at 1 k-point) and 67 s (50 k-points, bands at 2 k-points) on 16 vCPUs.", "HSE06+SOC single point with band energies (8 atoms, 16 k-points, bands at 1 k-point): 71 s on 32 vCPUs (AMD EPYC).", "Together these used 63 vCPU-minutes."]}}